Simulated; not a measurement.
{"material": "amorphous SiO₂/largely crystalline HfO₂ with an oxide layer of 50% Hg and 50% Lu", "family": "dipole layers between amorphous silica and largely crystalline hafnia", "design": {"dopant": "Lu", "codopant": "Hg", "share": 50}, "added_cations_1e14_per_cm2": {"Hg": 3.63, "Lu": 3.63}, "method": "Learned potentials made this structure. NEP89 quenched the two films, and PET-MAD relaxed them, and then, with every mass set to 25 u, melted the middle of the stack at 5000 K, held it at 3200 K for 4.5 ps, cooled it to 1400 K in 9 ps and then to 100 K, and relaxed it. r²SCAN at 500 eV (PAW, Γ point, dipole correction) then relaxed it for up to 12 steps, towards 0.12 eV/Å. Atoms tagged 0 stayed where the potentials put them, and those tagged 2 moved as one body. The undoped stacks' and crystalline oxides' values were calculated beforehand in the DFT code, with the same PAW files. A threshold shift is the vacuum step of a blank, which is the same stack with a layer of HfO₂, less this stack's.", "check_against_measurements": "This method missed its check: for six elements, differences between mean shifts were 0.32 V off, where 0.25 was allowed and predicting no change gives 0.44. That supports a large change's direction, and not its size. The other quantities are unchecked. No measured shift was compared for Hg. No measured shift was compared for Lu.", "limits": "There is no silicon channel, gate metal or fixed charge, and the layer was put at the interface by hand. The potentials have no explicit long-range electrostatics. PET-MAD's energies favour large dipoles more than r²SCAN's do, so it probably exaggerates differences between layers. The slab's free faces can set its gap. The melt's height is fixed by an assumed volume for each oxide, which the added thickness mostly repeats.", "note": "This is one small glass. Its step scatters from glass to glass by 0.6 to 1.2 V, depending on the layer, so only the mean of many is a prediction. A state's shares are as the DFT code divides it among the atoms, and another division would give other shares.", "zero_of_the_shifts": "The blank only adds HfO₂ to HfO₂, which should shift nothing, yet its vacuum step lies 0.26 ± 0.05 V from that of the stack with no layer, for an unknown cause. So the zero of these shifts is unsure by about that much, and those from the blank were mostly more negative than the measured ones.", "left_out_of_the_mean_because": "the gap was under 0.2 eV", "r2SCAN": {"vacuum_step_hafnia_less_silica_eV": -1.381, "slab_gap_eV": 0.019, "highest_filled_state_shares": {"Si": 0.01, "O": 0.89, "Hf": 0.02, "Hg": 0.01, "Lu": 0.06}, "lowest_empty_state_shares": {"Si": 0.01, "O": 0.8, "Hf": 0.01, "Hg": 0.15, "Lu": 0.03}, "threshold_shift_V": -0.015, "largest_force_left_eV_per_angstrom": 0.097, "dopants": {"Hg": {"effective_coordination_number": 1.76, "oxygen_bond_angstrom": 2.086, "share_of_its_oxygens_on_Si": 0.67, "share_of_its_oxygens_on_Hf": 0.17}, "Lu": {"effective_coordination_number": 5.43, "oxygen_bond_angstrom": 2.221, "share_of_its_oxygens_on_Si": 0.37, "share_of_its_oxygens_on_Hf": 0.58}}, "Si_O_Si_bridges": 42, "oxygens_on_one_Si": 12, "O_O_bonds": 0}, "structure_from_the_learned_potentials": {"cell_angstrom": [10.5, 10.5, 29.0], "elements": "Si O O Si O O O O O O O O O O Si O O O O Si O Si O Si O O O Si O O Si O Si Si O O O O O Si O O Si Si Si Si Si O O O O O O Si Si O O O Si Si Si Si O O O O O O Si Si O O O O Hf O O Hf Hf O O Hf O O O O O Hf Hf O O Hf Hf O O Hf O O O O O Hf O O O Hf Hf Hf O O Hf O O O Hf O O O O O O O O Hf O Hf Hf Hf Hf O O O O O O O O Hf Hf Hf Hf O O O O O Hg Lu O O O O O Lu Lu Hg Lu O O Hg O Hg", "tags": "100111110011010010000000101011011001100100010100000110010011110011111001221221222221111112221121211121212221121212221122112211212111221212221111111111111111111111", "positions_angstrom": [[4.922, 5.364, 9.805], [6.033, 1.217, 6.293], [3.886, 8.082, 8.609], [2.698, 2.073, 11.657], [10.367, 3.084, 16.282], [1.665, 5.72, 11.824], [10.327, 0.583, 9.599], [7.896, 4.102, 11.965], [4.447, 2.524, 8.02], [1.002, 2.716, 5.256], [3.036, 1.983, 10.059], [7.004, 0.091, 12.622], [8.086, 0.843, 7.979], [1.637, 7.414, 9.765], [3.244, 1.565, 8.549], [6.092, 9.52, 7.825], [3.264, 5.207, 9.81], [9.304, 9.105, 8.028], [6.905, 5.936, 6.022], [1.547, 9.244, 5.86], [5.449, 5.414, 8.272], [9.769, 4.477, 8.489], [0.288, 3.91, 7.389], [2.596, 6.413, 5.983], [8.64, 8.698, 13.874], [10.462, 9.365, 5.581], [8.077, 10.004, 10.241], [6.982, 0.121, 6.995], [3.765, 8.27, 12.223], [3.042, 3.543, 12.255], [2.14, 1.703, 5.871], [0.99, 0.319, 14.452], [7.143, 9.18, 13.486], [4.805, 9.402, 8.796], [7.857, 9.764, 5.927], [8.658, 3.656, 9.415], [6.412, 8.102, 12.503], [8.753, 5.523, 7.799], [1.642, 5.239, 5.385], [2.238, 4.739, 13.02], [5.622, 3.816, 6.12], [9.032, 7.354, 5.964], [8.516, 5.862, 6.235], [7.802, 0.654, 11.368], [4.952, 2.414, 6.469], [0.171, 0.663, 11.242], [9.152, 8.893, 6.392], [4.192, 6.049, 5.963], [2.104, 0.169, 5.319], [2.278, 7.878, 5.278], [9.487, 4.816, 5.374], [3.369, 0.909, 12.497], [0.846, 9.822, 11.751], [5.515, 5.344, 6.636], [2.284, 7.912, 8.36], [5.308, 9.295, 10.327], [2.138, 6.531, 7.538], [2.01, 1.713, 7.507], [9.0, 10.395, 8.967], [2.74, 9.031, 16.41], [1.757, 5.818, 10.2], [7.408, 3.512, 10.536], [3.814, 0.082, 8.387], [1.738, 9.137, 7.463], [0.409, 5.079, 9.572], [9.257, 1.099, 11.944], [5.28, 6.665, 10.669], [2.071, 8.453, 15.061], [5.143, 8.088, 11.47], [0.465, 4.179, 5.798], [3.65, 2.209, 5.521], [5.924, 4.169, 10.32], [7.176, 10.102, 23.677], [1.929, 3.09, 23.695], [7.34, 8.363, 19.544], [1.929, 10.095, 23.683], [4.372, 6.587, 23.744], [2.114, 8.303, 19.62], [5.801, 3.091, 22.203], [9.616, 3.094, 23.741], [7.176, 3.098, 23.671], [0.556, 10.096, 22.211], [9.618, 6.598, 23.735], [0.882, 4.141, 13.805], [4.128, 9.851, 16.285], [10.129, 6.925, 16.124], [3.327, 6.595, 19.856], [1.026, 1.379, 16.089], [7.279, 4.8, 19.5], [1.928, 6.598, 23.693], [4.372, 3.085, 23.739], [0.558, 3.097, 22.22], [2.155, 4.87, 19.579], [2.514, 2.77, 16.24], [9.941, 4.845, 21.925], [4.775, 10.145, 18.214], [1.965, 8.343, 21.731], [0.833, 10.079, 20.088], [6.014, 10.068, 20.082], [3.536, 1.257, 18.123], [7.213, 8.345, 21.726], [9.862, 6.651, 18.33], [9.939, 8.347, 21.919], [0.736, 6.548, 20.095], [1.968, 4.848, 21.738], [8.471, 8.346, 23.308], [3.22, 1.338, 23.316], [7.143, 1.373, 19.62], [3.339, 9.923, 19.705], [7.214, 4.853, 21.722], [2.196, 1.34, 19.579], [4.372, 10.088, 23.741], [0.648, 8.238, 18.27], [9.618, 10.096, 23.734], [8.468, 1.346, 23.305], [7.212, 1.346, 21.72], [0.555, 1.465, 18.284], [5.978, 6.547, 20.054], [9.94, 1.349, 21.921], [4.685, 1.339, 21.92], [3.205, 3.182, 19.604], [8.443, 6.595, 19.822], [4.69, 4.842, 21.928], [3.22, 8.337, 23.317], [6.064, 3.117, 20.121], [4.693, 6.543, 18.379], [8.468, 4.845, 23.308], [10.076, 9.967, 18.313], [5.802, 10.091, 22.209], [0.716, 3.274, 20.063], [6.331, 9.555, 14.833], [8.687, 8.347, 18.029], [1.964, 1.35, 21.732], [4.688, 8.339, 21.926], [5.84, 8.271, 18.142], [7.178, 6.597, 23.687], [2.968, 5.323, 14.31], [0.559, 6.596, 22.216], [5.807, 6.592, 22.214], [3.224, 4.839, 23.321], [10.072, 3.352, 18.252], [8.719, 4.929, 17.98], [6.095, 1.163, 17.943], [5.907, 4.924, 18.017], [1.666, 10.099, 17.048], [7.092, 1.918, 10.663], [6.536, 4.437, 15.006], [2.453, 9.628, 13.071], [8.506, 10.325, 19.544], [1.056, 1.988, 11.583], [5.299, 2.876, 15.55], [3.329, 5.101, 17.653], [8.447, 2.866, 19.321], [10.297, 9.046, 15.114], [1.697, 4.672, 15.929], [9.683, 3.93, 12.782], [4.371, 3.122, 17.56], [9.686, 0.073, 16.46], [0.8, 5.001, 18.018], [8.411, 6.127, 15.271], [3.181, 8.002, 17.672], [5.795, 0.973, 15.05]]}, "structure_after_r2SCAN": {"cell_angstrom": [10.5, 10.5, 29.0], "elements": "Si O O Si O O O O O O O O O O Si O O O O Si O Si O Si O O O Si O O Si O Si Si O O O O O Si O O Si Si Si Si Si O O O O O O Si Si O O O Si Si Si Si O O O O O O Si Si O O O O Hf O O Hf Hf O O Hf O O O O O Hf Hf O O Hf Hf O O Hf O O O O O Hf O O O Hf Hf Hf O O Hf O O O Hf O O O O O O O O Hf O Hf Hf Hf Hf O O O O O O O O Hf Hf Hf Hf O O O O O Hg Lu O O O O O Lu Lu Hg Lu O O Hg O Hg", "tags": "100111110011010010000000101011011001100100010100000110010011110011111001221221222221111112221121211121212221121212221122112211212111221212221111111111111111111111", "positions_angstrom": [[4.863, 5.313, 9.767], [6.033, 1.217, 6.293], [3.886, 8.082, 8.609], [2.633, 2.02, 11.646], [9.847, 2.912, 15.958], [1.705, 5.708, 11.781], [10.261, 0.685, 9.546], [7.772, 4.155, 11.884], [4.447, 2.524, 8.02], [1.002, 2.716, 5.256], [3.026, 1.936, 10.077], [6.848, 0.092, 12.52], [8.086, 0.843, 7.979], [1.629, 7.404, 9.759], [3.244, 1.565, 8.549], [6.092, 9.52, 7.825], [3.217, 5.141, 9.747], [9.304, 9.105, 8.028], [6.905, 5.936, 6.022], [1.547, 9.244, 5.86], [5.449, 5.414, 8.272], [9.769, 4.477, 8.489], [0.288, 3.91, 7.389], [2.596, 6.413, 5.983], [8.32, 8.601, 13.703], [10.462, 9.365, 5.581], [8.07, 9.979, 10.227], [6.982, 0.121, 6.995], [3.476, 8.195, 12.036], [3.04, 3.479, 12.251], [2.14, 1.703, 5.871], [0.577, 0.072, 14.208], [6.88, 9.222, 13.415], [4.805, 9.402, 8.796], [7.857, 9.764, 5.927], [8.641, 3.646, 9.396], [6.008, 8.111, 12.622], [8.753, 5.523, 7.799], [1.642, 5.239, 5.385], [2.186, 4.673, 12.933], [5.622, 3.816, 6.12], [9.032, 7.354, 5.964], [8.516, 5.862, 6.235], [7.737, 0.644, 11.318], [4.952, 2.414, 6.469], [0.078, 0.735, 11.17], [9.152, 8.893, 6.392], [4.192, 6.049, 5.963], [2.104, 0.169, 5.319], [2.278, 7.878, 5.278], [9.487, 4.816, 5.374], [3.2, 0.835, 12.545], [0.755, 9.848, 11.565], [5.515, 5.344, 6.636], [2.284, 7.912, 8.36], [5.26, 9.265, 10.344], [2.138, 6.531, 7.538], [2.01, 1.713, 7.507], [8.982, 10.393, 8.946], [2.231, 8.782, 16.1], [1.745, 5.804, 10.149], [7.352, 3.502, 10.457], [3.814, 0.082, 8.387], [1.738, 9.137, 7.463], [0.38, 5.071, 9.59], [9.176, 1.108, 11.924], [5.174, 6.599, 10.696], [1.578, 8.094, 14.799], [4.925, 8.045, 11.404], [0.465, 4.179, 5.798], [3.65, 2.209, 5.521], [5.844, 4.109, 10.276], [6.36, 9.926, 23.36], [1.113, 2.915, 23.377], [6.602, 8.178, 19.248], [1.113, 9.92, 23.365], [3.556, 6.412, 23.426], [1.343, 8.108, 19.306], [4.985, 2.915, 21.885], [8.8, 2.919, 23.423], [6.36, 2.922, 23.353], [-0.26, 9.92, 21.893], [8.802, 6.422, 23.417], [0.776, 4.155, 13.637], [3.608, 9.595, 15.904], [9.383, 6.555, 15.818], [2.56, 6.424, 19.581], [0.487, 1.183, 15.82], [6.566, 4.609, 19.194], [1.112, 6.422, 23.375], [3.556, 2.91, 23.421], [-0.258, 2.921, 21.902], [1.423, 4.682, 19.323], [1.973, 2.612, 15.961], [9.125, 4.67, 21.608], [4.044, 9.956, 17.966], [1.149, 8.168, 21.413], [0.045, 9.87, 19.749], [5.227, 9.9, 19.745], [2.781, 1.041, 17.814], [6.397, 8.169, 21.408], [9.139, 6.456, 18.033], [9.123, 8.171, 21.602], [-0.039, 6.411, 19.745], [1.152, 4.672, 21.42], [7.655, 8.17, 22.99], [2.404, 1.162, 22.998], [6.387, 1.207, 19.33], [2.563, 9.729, 19.42], [6.398, 4.678, 21.404], [1.456, 1.126, 19.305], [3.556, 9.912, 23.424], [-0.057, 8.078, 17.811], [8.802, 9.92, 23.416], [7.652, 1.17, 22.987], [6.396, 1.171, 21.402], [-0.113, 1.254, 17.954], [5.229, 6.367, 19.765], [9.124, 1.173, 21.603], [3.869, 1.163, 21.602], [2.441, 2.969, 19.331], [7.687, 6.405, 19.498], [3.874, 4.666, 21.61], [2.404, 8.162, 22.999], [5.281, 2.946, 19.753], [3.995, 6.368, 18.141], [7.652, 4.67, 22.99], [9.303, 9.784, 18.051], [4.986, 9.916, 21.891], [-0.068, 3.098, 19.733], [6.166, 9.698, 14.805], [7.975, 8.158, 17.731], [1.148, 1.175, 21.414], [3.872, 8.164, 21.608], [5.132, 8.088, 17.85], [6.362, 6.421, 23.369], [2.908, 5.201, 14.286], [-0.257, 6.421, 21.898], [4.991, 6.416, 21.896], [2.408, 4.663, 23.004], [9.374, 3.151, 17.928], [8.032, 4.726, 17.68], [5.324, 1.018, 17.646], [5.23, 4.786, 17.71], [1.162, 9.883, 16.666], [7.054, 1.907, 10.594], [5.129, 4.929, 14.583], [2.202, 9.548, 13.003], [7.714, 10.132, 19.226], [0.992, 2.023, 11.559], [4.653, 2.83, 15.349], [2.651, 4.909, 17.429], [7.71, 2.642, 18.946], [9.895, 8.687, 15.028], [1.16, 4.53, 15.786], [9.572, 4.04, 12.62], [3.765, 2.916, 17.426], [9.173, -0.135, 16.156], [0.107, 4.808, 17.733], [7.53, 5.868, 15.077], [2.547, 7.827, 17.416], [5.4, 1.039, 14.926]]}, "run_times": ["melt and quench of 2 cells with the learned potential PET-MAD, 64 runs (162 atoms): 2,402 to 5,779 s each on 4 vCPUs (AMD EPYC, Intel Xeon).", "r²SCAN relaxation, 122 runs (162 atoms): 155 to 1,559 s each on 16 vCPUs (AMD EPYC, Intel Xeon).", "HSE06 single point, 3 runs (162 atoms): 502 to 911 s each on 16 vCPUs (AMD EPYC, Intel Xeon)."]}